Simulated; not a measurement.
{"property": "XPS core-level shifts at a defect", "host": "wurtzite AlN", "formula": "AlN", "space_group": "P6_3mc", "defect": "Be on a site of Al next to O on a site of N", "symbol": "Be_Al–O_N(0)", "charge": 0, "series": ["Core-level shifts of Be in wurtzite AlN", "Core-level shifts of O in wurtzite AlN", "Core-level shifts of the host's atoms around a guest on a site of Al next to O on a site of N in wurtzite AlN"], "method": "Every value is calculated by DFT, and not measured, in the plane-wave PAW program VASP 6.6.1. The cell has 160 sites, on a lattice from r²SCAN in our DFT code, with one mean-value k-point, a cutoff of 410 eV and the PAW files Al_GW, Be_GW, N and O. The start is the lowest state of this charge in an earlier search of many sites, shapes and spins, in r²SCAN and HSE06. Its relaxation is in the meta-GGA r²SCAN, as a closed shell. That state's bonds, charges and core levels are used to choose at most three atoms, within 5.5 Å of the defect. On that structure, r²SCAN, the screened hybrid HSE06 and the GGA PBEsol give each one's binding energy as the difference of two total energies (ΔSCF), without and with a whole core hole. Its electron leaves the cell, the valence electrons relax, and the atoms and the other core electrons are held. The hole has no spin, and there is no spin–orbit coupling. Such an energy holds a constant of the PAW file, so only its shift is given, from a reference in the same supercell. Our own code aligns each cell with the perfect one by its far atoms' core levels, and takes out the potential of a charged defect's images, as Kumagai and Oba's point charges (Phys. Rev. B 89, 195205) in the crystal's calculated static permittivity. Bader charges are from critic2, with the smooth valence density summed in the whole density's basins, so they can differ from all-electron ones. The warm-ups start from neutral atoms' density, which in a charged cell draws a harmless warning from VASP's mixer (BRMIX).", "definitions": "A positive shift is to a higher binding energy. It's that between two peaks of one sample, with one Fermi level, in the limit of few defects. A defect that moves the Fermi level also moves all the peaks together, which isn't counted. A charged defect's own potential is counted, with no screening by free carriers or by a nearby defect of the other sign. The initial-state part is from the Kohn–Sham core level in the ground state, and the screening part is the rest, which is negative where the electrons screen the hole better than at the reference. The final state is the one that an SCF with a closed shell reached, and there are no satellites, widths or intensities. Few atoms lie beside a dilute defect, so a shift doesn't show that its peak could be seen. A small v is a vacancy.", "lab_check": "This method missed its lab check, whose mark was a mean miss of 25%. On 36 shifts of a host's atom with one or two known bonds changed, r²SCAN's mean miss was 0.63 eV, or 56% of the measured shifts' mean size (59% in HSE06 and 52% in PBEsol). Of the 34 that were measured at 0.3 eV or more, it gave 33 the right sign and 1 almost no shift, but it gave the smaller shift of Si–H in silicon the wrong sign. All are lines of O, C, Si, Ge or As, so no metal's line was checked, and none was measured at a lone defect in a bulk crystal. They are of the same bond at a surface, at an interface or in a film, where its strain, screening and charge differ. Our shift was too large in 13 of the 14 where our defect was charged (mostly O–H), and too small in 15 of the 22 where it was neutral. On 6 shifts between two forms of a guest, mostly in heavily doped or implanted samples, r²SCAN's mean miss was 2.55 eV (89%), with every sign right. Most of that miss is from two shifts in SiO₂ between forms of opposite charge, which it made about 2.5 times too large.", "known_error": "In our tests in r²SCAN, a cell about twice as large moved 35 shifts at 16 charged defects by a mean 0.02 eV (1.5% of their mean size) and at most 0.08, and 12 shifts at 6 neutral ones by a mean 0.04 eV (6%) and at most 0.15, at a deep defect in silicon. A cutoff of 600 eV with harder PAW files for the light elements moved 20 shifts by a mean 0.01 eV (0.7%). Like atoms' core levels in the perfect cells differ by up to 0.04 eV, and mostly by under 0.01, so a shift of under 0.1 eV means little. Searching 61 defects again, with three times the random moves, found a lower state at 7 of their 183 stable charges (4%).", "notes": ["For Be 1s, r²SCAN's initial-state shifts are rough, and so are its screening parts. The whole shifts aren't affected.", "In our tests on a few gas molecules, the frozen core of this PAW file for Al put two Al 2p shifts a mean 0.15 eV (12%) off all-electron ΔSCF's in PySCF."], "lines": [{"line": "Be 1s", "atom": "Be1", "which": "the defect's own Be", "neighbours_in_r²SCAN": "3 N at 1.72 Å", "Bader_charge_in_r²SCAN_e": 1.69, "against": "the line of Be_Al(-1) in the same crystal", "shift_eV": {"r²SCAN": 0.89, "HSE06": 0.91, "PBEsol": 0.87}, "agreement_between_methods": "The three methods agree on the sign. They span 0.04 eV, or 4% of their mean size.", "alignment_and_images_included_in_r²SCAN_eV": 0.41, "reference_sites_in_r²SCAN": [{"neighbours": "4 N at 1.83 to 1.84 Å", "Bader_charge_e": 1.7}]}, {"line": "O 1s", "atom": "O2", "which": "the defect's own O", "neighbours_in_r²SCAN": "3 Al at 1.84 to 1.86 Å", "Bader_charge_in_r²SCAN_e": -1.7, "against": "the line of O_N(+1) in the same crystal", "shift_eV": {"r²SCAN": -1.47, "HSE06": -1.47, "PBEsol": -1.4}, "agreement_between_methods": "The three methods agree on the sign. They span 0.07 eV, or 5% of their mean size.", "parts_in_r²SCAN_eV": {"initial_state": -1.6, "screening": 0.13}, "alignment_and_images_included_in_r²SCAN_eV": -0.47, "reference_sites_in_r²SCAN": [{"neighbours": "4 Al at 1.95 to 1.98 Å", "Bader_charge_e": -1.74}]}, {"line": "Al 2p", "atom": "Al6", "which": "the Al whose bonds the defect changes most, or one of several such, which is on or near a site of its own, 1.8 Å from the nearest part of the defect", "neighbours_in_r²SCAN": "1 O at 1.84 Å and 3 N at 1.87 to 1.88 Å", "Bader_charge_in_r²SCAN_e": 2.41, "against": "the line of Al in the perfect crystal", "shift_eV": {"r²SCAN": 0.48, "HSE06": 0.48, "PBEsol": 0.45}, "agreement_between_methods": "The three methods agree on the sign. They span 0.03 eV, or 6% of their mean size.", "parts_in_r²SCAN_eV": {"initial_state": 0.39, "screening": 0.09}, "alignment_and_images_included_in_r²SCAN_eV": -0.06, "reference_sites_in_r²SCAN": [{"neighbours": "4 N at 1.89 to 1.90 Å", "Bader_charge_e": 2.4}]}], "structure_in_r²SCAN": {"shape": "One Be lies 0.38 Å from a 4-fold site of Al, with 3 N at 1.72 Å. One O lies on a 4-fold site of N, with 3 Al at 1.84 to 1.86 Å. Those two atoms are 2.49 Å apart.", "largest_force_eV_per_Å": 0.02, "triplet_above_the_closed_shell_at_this_structure_and_k_point_eV": 5.64, "nearest_and_most_shifted_atoms": {"columns": "atom, x, y and z (Å from the defect's middle), Bader charge (e), and initial-state shift (eV; Al 2p, Be 1s, N 1s and O 1s) from its own site in the perfect crystal, or for one of the defect's own atoms from its reference", "rows": ["Be1 1.017 0.587 0.406 +1.69 +0.55", "O2 -1.017 -0.587 -0.406 -1.70 -1.60", "N3 2.218 -0.429 -0.284 -2.41 -0.20", "N4 0.739 2.137 -0.284 -2.41 -0.20", "N5 0.735 0.423 2.094 -2.41 -0.21", "Al6 -2.425 0.407 0.252 +2.41 +0.39", "Al7 -0.861 -2.304 0.252 +2.41 +0.38", "Al8 -0.857 -0.494 -2.254 +2.41 +0.36", "Al9 3.812 0.418 0.265 +2.40 -0.09", "Al10 2.270 3.095 0.265 +2.40 -0.09", "Al11 0.720 2.196 2.729 +2.40 -0.10", "Al12 2.263 -0.475 2.731 +2.40 -0.10", "N13 -0.848 -2.283 -2.811 -2.40 +0.08", "N14 -3.963 -0.493 -0.333 -2.40 +0.04", "N15 -2.403 0.406 -2.812 -2.40 +0.08", "N16 -2.408 -3.186 -0.333 -2.40 +0.05", "N17 -2.379 0.401 2.134 -2.40 +0.11", "N18 -0.843 -2.263 2.134 -2.40 +0.11"]}, "references": {"Be_Al(-1)": "One Be lies on a 4-fold site of Al, with 4 N at 1.83 to 1.84 Å.", "O_N(+1)": "One O lies on a 4-fold site of N, with 4 Al at 1.95 to 1.98 Å."}, "primitive_cell_Å": ["3.1071 0.0000 0.0000", "-1.5536 2.6908 0.0000", "0.0000 0.0000 4.9789"], "supercell_matrix": [[-4, 0, 0], [1, -2, 2], [2, 5, 0]], "nearest_image_Å": 12.4}, "run_times": ["r²SCAN relaxation in VASP, with core levels and a triplet's single point, 3 runs (160 atoms): 360 to 496 s each on 16 vCPUs (AMD EPYC, Intel Xeon).", "r²SCAN relaxation of the perfect cell in VASP, with core levels (160 atoms): 205 s on 16 vCPUs (AMD EPYC).", "r²SCAN single point in VASP, and its Bader charges in critic2, 4 runs (160 atoms): 228 to 406 s each on 16 vCPUs (AMD EPYC).", "r²SCAN single points without a core hole and with each, in VASP, from a semilocal warm-up, 5 runs (160 atoms): 252 to 669 s each on 16 vCPUs (AMD EPYC, Intel Xeon).", "HSE06 single point without a core hole, in VASP, from a semilocal warm-up, 4 runs (160 atoms): 310 to 632 s each on 16 vCPUs (AMD EPYC, Intel Xeon).", "HSE06 single point with a core hole, in VASP, from a semilocal warm-up, 7 runs (160 atoms): 383 to 574 s each on 16 vCPUs (AMD EPYC, Intel Xeon).", "PBEsol single points without a core hole and with each, in VASP, from a semilocal warm-up, 5 runs (160 atoms): 89 to 359 s each on 16 vCPUs (AMD EPYC, Intel Xeon).", "PBEsol single point without a core hole, in VASP, from a semilocal warm-up (160 atoms): 59 s on 16 vCPUs (Intel Xeon)."]}